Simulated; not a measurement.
{"formula": "AsS2", "space_group": "P2_1", "property": "quasiparticle band gap", "method": {"name": "G₀W₀ from r²SCAN, without phonons or spin–orbit coupling, but for the values that name the coupling", "program": "our DFT code", "known_error": "In our tests on 44 semiconductors without heavy atoms, none an oxide, G₀W₀ from r²SCAN missed the measured band gap by 0.15 eV on average, and was more often too wide."}, "notes": ["For the gap with spin–orbit coupling, each band edge is moved as the coupling moves it in r²SCAN.", "Excitons absorb light below this gap: by some tens of meV in a covalent semiconductor, by up to several tenths of an eV in an oxide, and by 1 to 4 eV where molecular ions or separate groups, such as NO₂⁻ or VO₄³⁻, hold them.", "Our DFT code gives the quasiparticle levels, and our own scripts extrapolate them in plane waves and k-points and interpolate them onto a denser mesh of k-points."], "caution": "The crystal's structure or ground state is in some doubt; see the notes after the results.", "structure": {"cell": {"a": 7.154, "b": 10.007, "c": 7.922, "beta": 106.16}, "sites": [["As", "2a", 0.0355, 0, 0.3759], ["As", "2a", 0.1107, 0.5092, 0.1562], ["As", "2a", 0.2676, 0.2839, 0.9375], ["As", "2a", 0.4055, 0.2906, 0.4684], ["S", "2a", 0.0509, 0.2848, 0.6594], ["S", "2a", 0.0532, 0.2877, 0.1117], ["S", "2a", 0.237, 0.9742, 0.6592], ["S", "2a", 0.2693, 0.0007, 0.2194], ["S", "2a", 0.3186, 0.5054, 0.9783], ["S", "2a", 0.3191, 0.5065, 0.4359], ["S", "2a", 0.3616, 0.7885, 0.6858], ["S", "2a", 0.3957, 0.8154, 0.2457]], "relaxed_in": "r²SCAN+rVV10", "starting_structure": "a calculated one from the Materials Project"}, "values": {"band_gap_eV": 2.36, "gap_type": "direct", "valence_top_at": "Γ", "conduction_bottom_at": "Γ", "least_direct_gap_eV": 2.36, "numerical_error_eV": 0.06, "quasiparticle_weight_at_valence_top": 0.75, "quasiparticle_weight_at_conduction_bottom": 0.77, "gap_between_the_same_states_in_r²SCAN_eV": 1.45, "gap_between_the_same_states_with_bare_exchange_eV": 7.6, "band_gap_with_spin_orbit_eV": 2.36, "least_direct_gap_with_spin_orbit_eV": 2.36}, "ground_state": {"method": "r²SCAN+rVV10", "program": "our DFT code", "energy_above_hull_meV_per_atom": 18, "band_gap_eV": 1.43, "magnetic_order": "none"}, "notes_on_the_results": {"notes": ["G₀W₀ starts from r²SCAN without rVV10, whose gap on this structure is 1.45 eV.", "On 12 k-points, with the screening and the empty bands cut off at 100 eV, G₀W₀'s gap is an unconverged 2.26 eV. Extrapolating the mesh, from 4 and 12 points, changes that by +0.02 eV. Extrapolating the basis, by runs with harder PAW files and cutoffs of up to 260 eV on a coarser mesh, and by a remainder that is fitted to higher cutoffs in small cells, changes it by +0.08 eV. The numerical error is about ±0.06 eV, mostly from the basis.", "Spin–orbit coupling changes r²SCAN's gap by under 0.02 eV.", "The remaining notes are on the crystal's structure and ground state.", "Only estimates put some other structures of this formula higher, so one may still be lower. They rest partly on a stored DFT result in ABINIT's r²SCAN, shifted by a fit to the scale of our DFT code's r²SCAN+rVV10, and partly on a structure that a learned potential relaxed, and DFT didn't."]}, "run_times": {"this_property": ["Our DFT code, G₀W₀@r²SCAN quasiparticle energies with their ground state, 3 runs (24 atoms): from 23 s (2 k-points, 1,345 bands, 100 eV screening cutoff) to 48 s (4 k-points, 1,345 bands, 100 eV screening cutoff) on 4 vCPUs (AMD EPYC), summing to 1.9 min.", "Our DFT code, G₀W₀@r²SCAN quasiparticle energies with their ground state, 2 runs (24 atoms): 62 s (2 k-points, 2,730 bands, 165 eV screening cutoff) and 1.9 min (12 k-points, 1,345 bands, 100 eV screening cutoff) on 16 vCPUs (AMD EPYC).", "Our DFT code, G₀W₀@r²SCAN quasiparticle energies with their ground state (24 atoms, 2 k-points, 5,293 bands, 260 eV screening cutoff): 62 s on 60 vCPUs (AMD EPYC).", "Our DFT code, r²SCAN+rVV10 single point with band energies (24 atoms, 20 k-points, bands at 4 k-points): 15 s on 4 vCPUs (Intel Xeon 6975P-C).", "Our DFT code, r²SCAN single point (24 atoms, 20 k-points): 17 s on 4 vCPUs (AMD EPYC).", "Our DFT code, r²SCAN single point (24 atoms, 72 k-points): 19 s on 16 vCPUs (AMD EPYC).", "Our DFT code, r²SCAN single point with band energies (24 atoms, 20 k-points, bands at 69 k-points): 29 s on 16 vCPUs (AMD EPYC).", "Our DFT code, r²SCAN single point with band energies (24 atoms, 20 k-points, bands at 5 k-points): 25 s on 4 vCPUs (AMD EPYC).", "Our DFT code, r²SCAN+SOC single point with band energies (24 atoms, 20 k-points, with a search for the band edges over many further k-points): 63 s on 16 vCPUs (AMD EPYC).", "Together these used 2.5 vCPU-hours."]}}